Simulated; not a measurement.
{"formula": "Rb3LiSc2Cl9", "space_group": "P-3m1", "property": "magnetic ground state among collinear orders", "method": {"name": "r²SCAN+rVV10", "program": "dft", "known_error": "On oxides and halides that come out as metals without a U in our tests, it told rightly whether a magnet has a net moment or is an antiferromagnet in 25 of 44, and gave moments to 32 of 38 that have no magnetic order. Its competing phases and elements may have used any of our builds. Put on one zero, their energies agreed within 0.13 meV per atom in nine of ten, but about one magnetic run in fifty ended in another state."}, "notes": ["The moments are spins alone, and a site's is that within a sphere whose radius is about 0.4 of its atom's shortest bond.", "The polarisation is averaged over about 0.1 eV.", "Without a U, r²SCAN+rVV10 can turn an insulating oxide or halide with moments into a metal.", "r²SCAN+rVV10 can give a metal moments that are too large, or that the real one lacks, and can choose the wrong order."], "caution": "Some of these results are doubtful; see the notes after them.", "structure": {"cell": {"a": 7.133, "c": 8.693}, "sites": [["Rb", "1a", 0, 0, 0], ["Rb", "2d", "1/3", "2/3", 0.3453], ["Li", "1b", 0, 0, 0.5], ["Sc", "2d", "1/3", "2/3", 0.8267], ["Cl", "3e", 0.5, 0, 0], ["Cl", "6i", 0.166, 0.834, 0.6695]], "relaxed_in": "r²SCAN+rVV10", "starting_structure": "a calculated one from the Alexandria database"}, "values": {"magnetic_order": "ferromagnetic", "kind_of_order_is_decided_in_this_method": false, "net_moment_μB_per_formula_unit": 1.0, "magnetisation_T": 0.03, "site_moments_μB": {"Sc": 0.33}, "spin_polarisation_at_fermi_level_percent": 100, "whole_band_gap_of_the_insulating_spin_eV": 4.65, "list_of_orders": [{"order": "parallel spins", "energy_meV_per_magnetic_atom": 0}, {"order": "spins opposed in none of the Sc–Sc pairs at 5.10 Å and all at 7.02 Å", "energy_meV_per_magnetic_atom": 1.7}, {"order": "spins opposed in 2/3 of the Sc–Sc pairs at 5.10 Å and 1/3 at 7.02 Å", "energy_meV_per_magnetic_atom": 11.0}, {"order": "spins opposed in 2/3 of the Sc–Sc pairs at 5.10 Å and 2/3 at 7.02 Å", "energy_meV_per_magnetic_atom": 11.6}]}, "ground_state": {"method": "r²SCAN+rVV10", "program": "dft", "energy_above_hull_meV_per_atom": 17}, "notes_on_the_results": {"notes": ["By their coarse meshes of k-points, the list's energies can be several meV off.", "The magnetic order is undecided, since the lowest states are too close to rank with confidence. One of them has opposed spins and no net moment, and the values are for another. The pairs that Cl bridges at over 140° are Sc–Cl–Sc at 5.10 Å (180°).", "This is the lowest state found from 11 collinear starts. The list's distances and energies, per Sc, are from rougher runs with fewer k-points, on the structure relaxed from parallel spins. With the full k-points, and relaxed only where that promised a gain, the best other state lies 1.9 meV per Sc higher. The list leaves out further states, from +11.9 up.", "The Sc ions lie on a symmetry axis and, by a rough count from the net moment, may have their d level partly filled. Uniform strains that split it led to no clearly lower state, but no run started from a Jahn–Teller distortion that alternates from ion to ion. So r²SCAN+rVV10 could have missed a gap that needs such a distortion, or an order of the orbitals or charges.", "The ground state's Fermi level lies about 0.4 eV above a gap of about 4.0 eV, with 1 electron between them for every 15 atoms. It is a half-metal, with its gap in the minority spin."]}}